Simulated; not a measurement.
{"formula": "TaWCo6", "space_group": "P-6m2", "property": "altermagnetism and spin splitting", "method": {"name": "r²SCAN", "program": "dft", "known_error": "Its classing of a given order agreed with a second analysis for all 137 antiferromagnets in our tests, so it is as sure as the calculated order and structure."}, "notes": ["The values leave out spin–orbit coupling.", "The remaining notes are on the crystal's structure and ground state.", "r²SCAN puts the magnetic metals Cr, Fe and Co too low in energy beside many of their compounds, so one that has been made can seem unstable, most of all where that element is among its competing phases.", "r²SCAN can give a metal moments that are too large, or that the real one lacks, and can choose the wrong order."], "caution": "The crystal's structure or ground state is in some doubt; see the notes after the results.", "structure": {"cell": {"a": 5.099, "c": 4.169}, "sites": [["Ta", "1a", 0, 0, 0], ["W", "1d", "1/3", "2/3", 0.5], ["Co", "3j", 0.5039, 0.4961, 0], ["Co", "3k", 0.8262, 0.1738, 0.5]], "relaxed_in": "r²SCAN", "starting_structure": "a calculated one, made by putting other elements into a structure from the Materials Project or the Crystallography Open Database and relaxing it with the learned potential PET-OMat"}, "values": {"is_altermagnet": false, "largest_spin_moment_within_a_sphere_μB": 1.18}, "ground_state": {"method": "r²SCAN", "program": "dft", "energy_above_hull_meV_per_atom": 56, "magnetic_order": "antiferromagnetic", "kind_of_order_is_decided_in_this_method": false}, "notes_on_the_results": {"notes": ["In the calculated order, spins are parallel out to 2.52 Å, and opposed in 2/3 of the Co1–Co1 pairs at 2.61 Å and in 2/3 of the Co2–Co2 pairs at 2.66 Å. An element's sites are numbered as they come in the structure. The real crystal's pattern can be another.", "It isn't an altermagnet, since a translation takes one spin's atoms to the other's, which makes the two spins' bands the same at every k-point. None of the orders that were searched is one.", "The remaining notes are on the crystal's structure and ground state.", "The magnetic order is undecided, since the lowest states are too close to rank with confidence.", "In its magnetic order, a distortion shifts atoms by up to 0.03 Å, which is averaged out in the structure that is given."]}}